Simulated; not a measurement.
{"property": "core-level binding energies and their shifts (XPS)", "surface": "hydroxylated monoclinic HfO₂(-111), with 2.3 terminal OH and 2.3 bridging OH per nm²", "species": "C4F6 (hexafluorobutadiene), adsorbed whole. 1 of its C is bonded to 1 Hf of the surface; 1 of its C is bonded to 1 O of the surface; 1 of its F is bonded to 1 Hf of the surface. It accepts 2 hydrogen bonds. Within the slab 1 O–H bond opened and 1 O–H bond formed.", "structure_from": "r²SCAN+rVV10 in our DFT code relaxed it, after a search with a learned potential. It's the lowest structure found in which the adsorbate stays whole, and its reactions, which may lead lower, weren't searched for. In that functional it lies at -1.16 eV from the clean slab and the free adsorbate.", "series": ["Core levels after adsorption of the fluorocarbons on hydroxylated monoclinic HfO₂(-111), with 2.3 terminal OH and 2.3 bridging OH per nm², changing the carbon frame", "Core levels after adsorption of C4F6 on hydroxylated crystalline oxides, changing the oxide", "Core levels after adsorption of C4F6 on hydroxylated HfO₂, changing its form and face", "Core levels after adsorption of C4F6 on the metals, nitrides and oxides that meet in selective deposition, changing the surface", "Core levels after adsorption of C4F6 on monoclinic HfO₂(-111), changing how the surface is ended"], "slab": "The slab was cut from the bulk crystal, with 3 trilayers, of which the lowest is held. Water was split on it, at places that were sought with the learned potential PET-MAD and ranked in r²SCAN+rVV10. Its back has the same ending, which is held too. Here its cell has 12 H, 78 O, 36 Hf, 6 F and 4 C in all, on 1.31 nm², which makes 0.76 of the added species per nm². A terminal OH can lean over to bridge two Hf at almost no change of energy, so an adsorbate can move it. On the like face of ZrO₂ every OH is bridging.", "definition": "A binding energy is the energy that takes one electron out of that atom's core shell, with the other electrons relaxed and the nuclei held, as in the main line of an X-ray photoelectron spectrum (XPS). It counts from the clean face's vacuum level, with the substrate's own lines held where they are on the clean face, as spectra are aligned in practice. A measured spectrum counts from the sample's Fermi level, and so lies several eV lower, so it's the distances between the lines here, the substrate's included, that compare with one. A shift is this line less the other, so that a positive one is a higher binding energy. Its initial-state part is the change in the depth of the shell's Kohn–Sham level without a hole, and its final-state part is the rest, which is negative where the hole is better screened. Satellites, multiplets and vibrations are left out.", "method": "Plane-wave PAW DFT in VASP 6.6.1, in r²SCAN, HSE06 and PBEsol, all on that one structure, with a cutoff of 450 eV, real-space projectors, Gaussian smearing of 0.05 eV, the Γ point, and the Coulomb kernel cut off across the vacuum. The PAW files are H, O, Hf_sv_GW, F and C. Each energy is the difference of two self-consistent total energies, with and without the hole (ΔSCF). The hole is spherical and has no spin, and the rest of the core is frozen. The runs have no spin. The electron leaves the slab. Our own classical correction turns the thin slab, with a hole in every cell, into a thick solid with one hole. It treats the hole as a charge in a layered dielectric (after Komsa and Pasquarello, Phys. Rev. Lett. 110, 095505, 2013), whose permittivity is the slab's own answer to a field in r²SCAN. With a hole the bands' fillings are held, with few or no empty bands, so VASP's warnings of too few bands and of their order are expected. The energy is minimised until a step gains under 3 meV, or for at most 16 steps (twice, if those still gain over 30), in PBEsol from the ground state's orbitals, and then in each other functional from the last one's. That aims at the state which grows out of the ground state, though where the hole pulls an empty level down, electrons can drift into it. Charges are Bader's, from critic2, and count the hole's own. They're only a rough guide to a shift, since a hole makes its atom's basin swell, and the border between two atoms of one element moves easily. So a species' gain of Bader electrons overstates what the hole draws from the slab, most of all where its atom is bonded to the surface. A bond here is a distance within about 0.4 Å of the sum of two covalent radii.", "scale": "The calculation gives only differences, so each functional is made to match one measured line of each element, which no shift depends on: F 1s at 694.31 eV in HF gas (as given by Beach, 1985); C 1s at 290.84 eV in CH4 gas (as given by Wang and Chong, 2025); Hf 4f7/2 at 14.2 eV from the Fermi level in hafnium (as given by the X-Ray Data Booklet), with HSE06 made to match r²SCAN on HfCl4 gas instead; O 1s at 539.9 eV in H2O gas (as given by Ozaki et al., 2016). ", "known_errors": "Our lab check was on OH, water and small molecules on oxides, half of them on TiO₂. r²SCAN missed 14 measured shifts between two lines of one element in one sample by 0.30 eV on average, or 11% of their mean size (HSE06 by 0.31 eV and PBEsol by 0.29 eV), and by 1.1 at most, and had the right sign in 14 of the 14 of 0.2 eV or more. It missed 4 distances between lines of unlike elements by 0.34 eV on average, or 0.16% (HSE06 by 0.26 eV and PBEsol by 0.53 eV), and by 0.5 at most. That met our own marks. It had no case like this one, with such a species on this sort of substrate, so these values' errors may be larger. A transition metal's own line in a compound is less sure: r²SCAN missed 6 measured shifts of Ti, Cr, Fe and Co between gases by 0.45 eV on average, or 18% (HSE06 by 0.30 eV). The scale of Hf is set in a metallic crystal, and carries over to other materials less well. On such scales r²SCAN's binding energies of gases were off from measurements by -0.1 to +0.1 eV for Sn, -1.2 to -0.3 eV for Ti, -1.1 to -0.3 eV for Cr, +0.3 to +0.4 eV for Fe and +0.2 to +0.9 eV for Co (at most 0.3%), and no other element was tested. A distance between such a line and another element's has that error too, and shifts between like compounds should be surer. On the molecules by which we chose the PAW files, r²SCAN's shifts differed on average from those of all-electron PySCF, whose whole core relaxes, by 0.03 eV for F (3%; 8 molecules; 0.01 eV in the final-state part alone), 0.05 eV for C (1%; 10 molecules; 0.03 eV in the final-state part alone), 0.04 eV for Hf (2%; 3 molecules; 0.25 eV in the final-state part alone) and 0.03 eV for O (2%; 8 molecules; 0.05 eV in the final-state part alone). In tests on a few insulators and semiconductors, a line moved by 0.03 eV on average and 0.16 at most with the holes twice as far apart, at the same coverage (21 holes, in PBEsol); by 0.03 eV on average and 0.10 at most with a thicker slab (9 holes, in PBEsol); by 0.01 eV on average and 0.08 at most with a finer k-mesh (15 holes, in PBEsol); by 0.03 eV on average and 0.13 at most with a cutoff of 600 eV and exact projectors (9 holes, in r²SCAN). Between our thin slabs of one compound, the distance of the substrate's own lines from each other varies by up to about 0.4 eV (0.7 in SrTiO₃). No shift of a surface species from a free molecule was checked against measurements, and such a one also has the error of the face's vacuum level. The lines are for this coverage, and include the field of the species in the other cells. In three PBEsol tests outside metals, a quarter of the coverage moved a line by 0.14 to 0.37 eV, or 14 to 27% of the species' change to the vacuum level. A line also depends on its structure: bonds 0.02 Å shorter moved one molecule's Hf 4f by 0.22 eV.", "substrate": {"about": "Its own lines are of a hole on one atom near the clean slab's middle, which is only 5 Å under its outermost atoms, moved by their initial-state shifts to the mean of that element's atoms there.", "binding_energy_eV": {"Hf 4f7/2": {"r²SCAN": 21.33, "HSE06": 21.31, "PBEsol": 20.97}, "O 1s": {"r²SCAN": 535.2, "HSE06": 535.2, "PBEsol": 535.35}}, "standard_deviation_of_those_atoms'_levels_in_r²SCAN_eV": {"Hf": 0.05, "O": 0.21}, "electronic_permittivity_in_the_slab's_middle_in_r²SCAN": 4.5, "change_of_the_vacuum_level_from_the_clean_face's_in_r²SCAN_eV": 0.6}, "lines": [{"line": "F 1s", "atom": "F1", "which_is": "F in C4F6, bonded to C, and to Hf of the surface", "atoms_like_it_with_itself": 1, "bond_lengths_ang": {"C": [1.34], "surface Hf": [2.52]}, "height_over_the_clean_face's_outermost_heavy_atom_ang": 0.6, "binding_energy_eV": {"r²SCAN": 693.54, "HSE06": 693.55, "PBEsol": 693.45}, "shifts": [{"from": "free C4F6's F bonded to C (the one at 694.79 eV in r²SCAN, 1.31 Å from its heavy neighbour)", "eV": {"r²SCAN": -1.25, "HSE06": -1.29, "PBEsol": -1.33}, "initial-state_part_in_r²SCAN_eV": 0.08, "final-state_part_in_r²SCAN_eV": -1.33}], "in_r²SCAN": {"bader_charge_without_and_with_the_hole_e": [-0.69, 0.03], "species'_gain_of_bader_electrons_with_the_hole": 0.13, "correction_for_the_hole's_images_already_included_eV": 2.69}}, {"line": "C 1s", "atom": "C2", "which_is": "C in C4F6, bonded to 2 F and C, and to O of the surface", "atoms_like_it_with_itself": 1, "bond_lengths_ang": {"F": [1.35, 1.41], "C": [1.55], "surface O": [1.34]}, "height_over_the_clean_face's_outermost_heavy_atom_ang": 0.6, "binding_energy_eV": {"r²SCAN": 295.48, "HSE06": 295.75, "PBEsol": 295.32}, "shifts": [{"from": "free C4F6's C bonded to 2 F and C", "eV": {"r²SCAN": -0.62, "HSE06": -0.52, "PBEsol": -0.65}, "initial-state_part_in_r²SCAN_eV": 0.32, "final-state_part_in_r²SCAN_eV": -0.94}], "in_r²SCAN": {"bader_charge_without_and_with_the_hole_e": [1.75, 0.72], "species'_gain_of_bader_electrons_with_the_hole": 0.77, "correction_for_the_hole's_images_already_included_eV": 2.62}}, {"line": "C 1s", "atom": "C3", "which_is": "C in C4F6, bonded to F and 2 C, and to Hf of the surface", "atoms_like_it_with_itself": 1, "bond_lengths_ang": {"F": [1.42], "C": [1.47, 1.55], "surface Hf": [2.37]}, "height_over_the_clean_face's_outermost_heavy_atom_ang": 0.8, "binding_energy_eV": {"r²SCAN": 290.86, "HSE06": 291.03, "PBEsol": 290.92}, "shifts": [{"from": "free C4F6's C bonded to 2 C and F", "eV": {"r²SCAN": -3.3, "HSE06": -3.3, "PBEsol": -3.18}, "initial-state_part_in_r²SCAN_eV": -1.66, "final-state_part_in_r²SCAN_eV": -1.64}], "in_r²SCAN": {"bader_charge_without_and_with_the_hole_e": [0.3, -0.44], "species'_gain_of_bader_electrons_with_the_hole": 0.3, "correction_for_the_hole's_images_already_included_eV": 2.65}}, {"line": "F 1s", "atom": "F4", "which_is": "F in C4F6, bonded to C", "atoms_like_it_with_itself": 4, "bond_lengths_ang": {"C": [1.36]}, "height_over_the_clean_face's_outermost_heavy_atom_ang": 3.1, "binding_energy_eV": {"r²SCAN": 691.66, "HSE06": 691.7, "PBEsol": 691.64}, "shifts": [{"from": "free C4F6's F bonded to C (the mean of 4 such atoms, at 694.24 eV in r²SCAN, which lie from 693.71 to 694.79)", "eV": {"r²SCAN": -2.58, "HSE06": -2.6, "PBEsol": -2.59}, "initial-state_part_in_r²SCAN_eV": -1.3, "final-state_part_in_r²SCAN_eV": -1.28}], "in_r²SCAN": {"bader_charge_without_and_with_the_hole_e": [-0.63, 0.07], "species'_gain_of_bader_electrons_with_the_hole": 0.19, "range_of_the_like_atoms'_initial-state_shifts_from_this_one_eV": [-0.74, 0.08], "correction_for_the_hole's_images_already_included_eV": 2.92}}, {"line": "F 1s", "atom": "F5", "which_is": "F in C4F6, bonded to C", "atoms_like_it_with_itself": 1, "bond_lengths_ang": {"C": [1.31]}, "height_over_the_clean_face's_outermost_heavy_atom_ang": 2.7, "binding_energy_eV": {"r²SCAN": 693.29, "HSE06": 693.32, "PBEsol": 693.26}, "shifts": [{"from": "free C4F6's F bonded to C (the one at 694.76 eV in r²SCAN, 1.31 Å from its heavy neighbour)", "eV": {"r²SCAN": -1.48, "HSE06": -1.49, "PBEsol": -1.49}, "initial-state_part_in_r²SCAN_eV": -0.51, "final-state_part_in_r²SCAN_eV": -0.97}], "in_r²SCAN": {"bader_charge_without_and_with_the_hole_e": [-0.65, 0.08], "species'_gain_of_bader_electrons_with_the_hole": 0.15, "correction_for_the_hole's_images_already_included_eV": 2.92}}, {"line": "C 1s", "atom": "C6", "which_is": "C in C4F6, bonded to 2 F and C", "atoms_like_it_with_itself": 1, "bond_lengths_ang": {"F": [1.31, 1.34], "C": [1.33]}, "height_over_the_clean_face's_outermost_heavy_atom_ang": 1.7, "binding_energy_eV": {"r²SCAN": 294.48, "HSE06": 294.64, "PBEsol": 294.33}, "shifts": [{"from": "free C4F6's C bonded to 2 F and C", "eV": {"r²SCAN": -1.62, "HSE06": -1.62, "PBEsol": -1.63}, "initial-state_part_in_r²SCAN_eV": -0.47, "final-state_part_in_r²SCAN_eV": -1.15}], "in_r²SCAN": {"bader_charge_without_and_with_the_hole_e": [0.96, 0.24], "species'_gain_of_bader_electrons_with_the_hole": 0.19, "correction_for_the_hole's_images_already_included_eV": 2.78}}, {"line": "C 1s", "atom": "C7", "which_is": "C in C4F6, bonded to 2 C and F", "atoms_like_it_with_itself": 1, "bond_lengths_ang": {"C": [1.33, 1.47], "F": [1.36]}, "height_over_the_clean_face's_outermost_heavy_atom_ang": 1.8, "binding_energy_eV": {"r²SCAN": 292.24, "HSE06": 292.43, "PBEsol": 292.19}, "shifts": [{"from": "free C4F6's C bonded to 2 C and F", "eV": {"r²SCAN": -1.92, "HSE06": -1.9, "PBEsol": -1.91}, "initial-state_part_in_r²SCAN_eV": -0.6, "final-state_part_in_r²SCAN_eV": -1.32}], "in_r²SCAN": {"bader_charge_without_and_with_the_hole_e": [0.81, -0.51], "species'_gain_of_bader_electrons_with_the_hole": 0.19, "correction_for_the_hole's_images_already_included_eV": 2.78}}, {"line": "Hf 4f7/2", "atom": "Hf8", "which_is": "surface Hf bonded to 6 O, and to F of the species", "atoms_like_it_with_itself": 1, "bond_lengths_ang": {"O": [1.99, 2.09, 2.12, 2.13, 2.16, 2.26], "species F": [2.52]}, "height_over_the_clean_face's_outermost_heavy_atom_ang": -1.9, "binding_energy_eV": {"r²SCAN": 21.51, "HSE06": 21.52, "PBEsol": 21.16}, "shifts": [{"from": "the substrate's own line", "eV": {"r²SCAN": 0.18, "HSE06": 0.21, "PBEsol": 0.19}, "initial-state_part_in_r²SCAN_eV": 0.11, "final-state_part_in_r²SCAN_eV": 0.07}], "in_r²SCAN": {"bader_charge_without_and_with_the_hole_e": [2.65, 2.79], "correction_for_the_hole's_images_already_included_eV": 2.3}}, {"line": "O 1s", "atom": "O9", "which_is": "surface O bonded to 2 Hf, and to C of the species", "atoms_like_it_with_itself": 1, "bond_lengths_ang": {"Hf": [2.13, 2.26], "species C": [1.34]}, "height_over_the_clean_face's_outermost_heavy_atom_ang": -0.6, "binding_energy_eV": {"r²SCAN": 536.94, "HSE06": 536.95, "PBEsol": 537.0}, "shifts": [{"from": "the substrate's own line", "eV": {"r²SCAN": 1.74, "HSE06": 1.76, "PBEsol": 1.65}, "initial-state_part_in_r²SCAN_eV": 0.81, "final-state_part_in_r²SCAN_eV": 0.93}], "in_r²SCAN": {"bader_charge_without_and_with_the_hole_e": [-1.29, -0.75], "correction_for_the_hole's_images_already_included_eV": 2.48}}, {"line": "O 1s", "atom": "O10", "which_is": "surface O bonded to 2 H and Hf", "atoms_like_it_with_itself": 1, "bond_lengths_ang": {"H": [0.97, 0.97], "Hf": [2.28]}, "hydrogen_bonds": ["donated to F, 1.89 Å from the H"], "height_over_the_clean_face's_outermost_heavy_atom_ang": 0.2, "binding_energy_eV": {"r²SCAN": 539.1, "HSE06": 539.13, "PBEsol": 538.94}, "shifts": [{"from": "the substrate's own line", "eV": {"r²SCAN": 3.9, "HSE06": 3.93, "PBEsol": 3.59}, "initial-state_part_in_r²SCAN_eV": 1.98, "final-state_part_in_r²SCAN_eV": 1.92}], "in_r²SCAN": {"bader_charge_without_and_with_the_hole_e": [-1.31, null], "correction_for_the_hole's_images_already_included_eV": 2.53}}, {"line": "Hf 4f7/2", "atom": "Hf11", "which_is": "surface Hf bonded to 6 O, and to C of the species", "atoms_like_it_with_itself": 1, "bond_lengths_ang": {"O": [2.07, 2.1, 2.14, 2.17, 2.18, 2.26], "species C": [2.37]}, "height_over_the_clean_face's_outermost_heavy_atom_ang": -1.6, "binding_energy_eV": {"r²SCAN": 21.03, "HSE06": 21.02, "PBEsol": 20.69}, "shifts": [{"from": "the substrate's own line", "eV": {"r²SCAN": -0.3, "HSE06": -0.29, "PBEsol": -0.29}, "initial-state_part_in_r²SCAN_eV": -0.3, "final-state_part_in_r²SCAN_eV": 0.0}], "in_r²SCAN": {"bader_charge_without_and_with_the_hole_e": [2.59, 2.68], "correction_for_the_hole's_images_already_included_eV": 2.38}}], "agreement_of_the_functionals": {"shifts_whose_sign_they_agree_on": 11, "shifts_whose_sign_they_disagree_on": 0, "their_mean_span": "0.08 eV, or 5% of the shifts' mean size"}, "clean_face's_top_atoms'_binding_energies_in_r²SCAN_eV": ["O bonded to H and Hf, 0.0 Å deep: 535.96", "Hf bonded to 7 O, 1.9 Å deep: 21.28", "Hf bonded to 7 O, 2.2 Å deep: 21.59", "O bonded to H and 2 Hf, 0.6 Å deep: 536.22", "O bonded to 3 Hf, 1.3 Å deep: 534.75", "O bonded to 3 Hf, 1.2 Å deep: 535.15", "Hf bonded to 6 O, 1.9 Å deep: 21.52", "O bonded to 4 Hf, 2.8 Å deep: 535.51", "O bonded to 3 Hf, 2.0 Å deep: 534.75", "O bonded to 3 Hf, 1.7 Å deep: 535.11", "O bonded to 3 Hf, 3.2 Å deep: 535.19"], "structure": {"about": "In Å, with z along the outward normal. The atoms with lines are numbered, and the rest of the species and the slab's nearest atoms follow.", "cell_ang": [[11.87, 0.0, 0.0], [-4.945, 11.033, 0.0], [0.0, 0.0, 24.0]], "atoms": ["F1 0.00 0.00 0.00", "C2 0.88 -4.03 0.05", "C3 -0.38 -3.15 0.18", "F4 -0.15 -2.53 2.46", "F5 0.18 0.00 2.14", "C6 -0.03 -0.77 1.10", "C7 -0.19 -2.09 1.18", "Hf8 -0.31 0.38 -2.47", "O9 1.31 -3.93 -1.22", "O10 2.77 -1.20 -0.36", "Hf11 -0.51 -3.00 -2.19", "F -1.44 -3.94 0.69", "F 0.69 -5.31 0.43", "F 1.94 -3.57 0.88", "H 2.26 -1.88 0.10", "H 3.71 -1.39 -0.21", "O -0.24 0.12 -4.44", "H -3.01 -5.09 0.00", "O 0.84 -1.45 -2.38", "O -1.58 -1.15 -1.83", "O 0.60 -3.95 -3.70", "O 1.73 0.92 -2.34", "Hf 2.30 -4.89 -2.84", "O -0.74 2.39 -1.91", "O -2.29 -3.00 -3.38", "O -1.39 -4.99 -2.01", "O -2.38 0.82 -3.25", "Hf 2.80 -0.90 -2.62", "O 4.81 -1.27 -1.88", "O 1.06 -6.46 -2.36", "O -3.75 -5.19 -0.61", "O 3.25 -2.87 -3.23", "O 4.09 -4.89 -1.76", "H -2.35 2.13 -0.01", "Hf -3.46 -4.61 -2.51", "Hf -2.04 0.94 -5.33", "Hf -3.36 -1.18 -2.83", "Hf -2.81 2.74 -2.52"]}, "run_times": ["the ground state of a slab in VASP, in PBEsol and then r²SCAN and then HSE06, with its answer to a field (136 atoms): 3,936 s on 16 vCPUs (AMD EPYC).", "a core hole of a slab in VASP, in PBEsol and then r²SCAN and then HSE06, 11 runs (136 atoms): 1,881 to 3,784 s each on 16 vCPUs (AMD EPYC, Intel Xeon)."]}